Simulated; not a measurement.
{"formula": "NaSnBrF2", "space_group": "P2_1/m", "property": "spin–orbit splittings at the band edges", "method": {"name": "r²SCAN with spin–orbit coupling", "program": "dft", "known_error": "In our tests on 11 semiconductors with no atom heavier than tellurium, r²SCAN's split-off energies were typically 5% under the measured ones (in Carrier and Wei, arXiv:cond-mat/0403409), while its gaps are usually too narrow, and its spin splittings have had only one test against measurement (Sakano et al., arXiv:1205.3005)."}, "notes": ["The bands, and so the gap, were made self-consistent with spin–orbit coupling, with no atom moved.", "The crystal has an inversion, which with time reversal keeps every level twofold, so no band's spins are split.", "Coordinates of k are in the reciprocal axes of the conventional cell.", "The remaining notes are on the crystal's structure and ground state.", "The gap of a halide in r²SCAN is typically 25 to 35% too narrow, by our tests."], "structure": {"cell": {"a": 6.611, "b": 4.003, "c": 7.992, "beta": 101.88}, "sites": [["Na", "2e", 0.171, 0.25, 0.4152], ["Sn", "2e", 0.2061, 0.25, 0.8886], ["Br", "2e", 0.5822, 0.25, 0.3166], ["F", "2e", 0.9767, 0.25, 0.1105], ["F", "2e", 0.9994, 0.25, 0.6531]], "relaxed_in": "r²SCAN", "starting_structure": "a calculated one from the Alexandria database"}, "values": {"r²SCAN_gap_without_the_coupling_eV": 3.59, "r²SCAN_gap_with_the_coupling_eV": 3.54, "valence_top_at": "near k = (0.33, 0, 0.37)", "conduction_bottom_at": "near k = (0.5, 0.4, −0.5)", "valence_spin_splitting_meV": 0, "valence_spin_splitting_coefficient_α_eV_Å": 0, "conduction_spin_splitting_meV": 0, "conduction_spin_splitting_coefficient_α_eV_Å": 0}, "ground_state": {"method": "r²SCAN", "program": "dft", "energy_above_hull_meV_per_atom": 11, "magnetic_order": "none"}, "notes_on_the_results": {"notes": ["Without the coupling, neither edge is a threefold level that lies clear of the other bands, so no split-off energy is given."]}, "run_times": {"this_property": ["r²SCAN+SOC single point with band energies (10 atoms, 48 k-points, with a search for the band edges over many further k-points): 10 s on 16 vCPUs (Intel Xeon)."]}}